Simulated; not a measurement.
{"formula": "MgZnBr4", "space_group": "C2/m", "property": "orbital make-up of the electronic states", "method": {"name": "r²SCAN+rVV10, with Löwdin's projections of the states", "program": "our DFT code", "known_error": "In our tests on 61 crystals, our DFT code and VASP agreed within 0.05 eV on a centre and 1 point on a share nine times in ten, but another choice of orbitals often changes a share by 10 to 60% of itself, and typically moves a centre by 0.1 eV, or by 0.3 for an early metal's d and 0.7 for a metal's p."}, "notes": ["Our DFT code projects the states on free atoms' orbitals, made orthogonal by Löwdin's method, and our own script averages over energy, so counts and shares are approximate.", "A shell's centre is the mean energy of the middle 80% of its filled states, over all its element's atoms, and its marks are the means around their 10% and 90% points. Its count includes its share of the bonds, so a formally empty shell has one too.", "In our tests against measurement (in arXiv:1505.05245 and arXiv:2007.11150), r²SCAN put the d states of Zn and Cd 1.6 to 3.2 eV too high.", "Energies are from the valence-band top, and states are counted down to −17 eV. A shell may have gaps between its marks, so its centre is a mean and needn't be a level. Weight in a distant band can pull a mark far out, and the centre too.", "The shares of the highest filled and the lowest empty state are means over any states that are degenerate with them. Those within 0.3 eV can differ, since a flatter band nearby can outweigh that state.", "These states are calculated without spin–orbit coupling, which would split Br 4p.", "The remaining notes are on the crystal's structure and ground state.", "The gap of a halide in r²SCAN+rVV10 is typically 25 to 35% too narrow, by our tests."], "caution": "Some of these results are doubtful; see the notes after them.", "structure": {"cell": {"a": 14.089, "b": 3.776, "c": 6.543, "beta": 117.65}, "sites": [["Mg", "2a", 0, 0, 0], ["Zn", "2d", 0, 0.5, 0.5], ["Br", "4i", 0.1189, 0, 0.4571], ["Br", "4i", 0.3803, 0, 0.0516]], "relaxed_in": "r²SCAN+rVV10", "starting_structure": "a calculated one from the Alexandria database"}, "values": {"filled_shells": {"Zn 3d": {"electrons_per_atom": 10.0, "centre_eV": -5.4, "lower_mark_eV": -5.5, "upper_mark_eV": -5.0}, "Br 4p": {"electrons_per_atom": 5.6, "centre_eV": -1.55, "lower_mark_eV": -3.5, "upper_mark_eV": -0.3}}, "shares_within_0.3_eV_of_the_valence_band_top_percent": {"Br 4p": 96, "Zn 3d": 4, "the rest": 1}, "shares_within_0.3_eV_of_the_conduction_band_bottom_percent": {"Br 4p": 27, "the rest": 73}, "shares_of_the_highest_filled_state_percent": {"Br 4p": 95, "Zn 3d": 4}, "shares_of_the_lowest_empty_state_percent": {"Br 4p": 22, "the rest": 78}}, "ground_state": {"method": "r²SCAN+rVV10", "program": "our DFT code", "energy_above_hull_meV_per_atom": 25, "magnetic_order": "none"}, "notes_on_the_results": {"notes": ["The rest of the states lies in shells that aren't named, such as most elements' outer s, or in no orbital, as between the atoms. At the conduction-band bottom it is so large that the named shells are a poor description. Most metals' empty p shells aren't projected on, so their neighbours' counts and shares take in part of that weight."]}, "run_times": {"this_property": ["Our DFT code, r²SCAN+rVV10 single point with density of states (6 atoms, 245 k-points, 2,250-point k-mesh for the density of states): 9 s on 16 vCPUs (AMD EPYC)."]}}